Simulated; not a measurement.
{"formula": "CaPdZn3", "space_group": "Cmcm", "property": "optical response and colour of a metal", "method": {"name": "r²SCAN", "program": "dft", "known_error": "In our tests on 21 metals, its reflectance near 633 nm missed the measured one by 4 percentage points in the median, but by 19 to 28 in copper, TiN and AuAl₂, and in an earlier test by 38 in VN."}, "notes": ["The spectrum is that of independent particles, without local fields or spin–orbit coupling. The free electrons' damping isn't calculated, but taken as 0.1 eV. The transitions between bands are smeared by 0.1 eV, and their lifetimes, which would smooth peaks and dips, are left out.", "A reflectance is a flat surface's at normal incidence, and the colour is that of its mirror reflection in daylight. They and ε are means over polarisations. The film is free-standing and has that mean ε, and the sunlight is AM1.5G. The sphere is far smaller than the wavelength, and a value for a range is a mean over photon energy.", "The lowest plasmon is taken as the first energy at which ε₁ rises through zero with an ε₂ under 2, or under 5 if that zero is sharp. The strongest peak of energy loss can lie far higher. Over 8 eV ε₁ often grazes zero, so the plasmon can be many eV wide, and another zero could have counted. Its energy hasn't been tested against measurement."], "structure": {"cell": {"a": 6.345, "b": 10.241, "c": 5.739}, "sites": [["Ca", "4c", 0, 0.2295, 0.25], ["Pd", "4c", 0, 0.9018, 0.25], ["Zn", "4c", 0, 0.6615, 0.25], ["Zn", "8e", 0.2891, 0, 0]], "relaxed_in": "r²SCAN", "starting_structure": "a calculated one from the Alexandria database"}, "values": {"unscreened_plasma_energy_of_free_electrons_eV": 4.54, "least_unscreened_plasma_energy_over_polarisations_eV": 3.94, "polarisation_of_plasmon_and_onset": "along c", "lowest_plasmon_eV": 11.02, "interband_onset_eV": null, "reflectance_percent": {"450 nm": 66, "550 nm": 76, "633 nm": 78, "650 nm": 78}, "permittivity_at_633_nm": {"ε1": -18, "ε2": 12}, "interband_ε2": {"0.5 eV": 143, "0.75 eV": 77, "1 eV": 48, "1.25 eV": 34, "1.5 eV": 22, "2 eV": 11, "3 eV": 5.2, "5 eV": 4.5}, "plasmonic_quality_−ε1/ε2_at_633_nm": 1.5, "colour_CIELAB": {"L*": 90, "a*": -1, "b*": 7, "C*": 7}, "sunlight_absorbed_by_an_opaque_piece_percent": 23, "daylight_through_a_10_nm_film_percent": 35, "width_of_hyperbolic_range_eV": 0.0, "absorption_of_a_small_sphere_in_water_um2_per_um3": {"400 to 700 nm": 25, "700 to 1350 nm": 2.7}, "mean_interband_ε2_from_800_to_2500_nm": 58}, "ground_state": {"method": "r²SCAN", "program": "dft", "energy_above_hull_meV_per_atom": 60, "magnetic_order": "none"}, "notes_on_the_results": {"notes": ["The free electrons' plasma energy is 4.54 eV (4.6 along a, 3.9 along b and 5.0 along c). The plasmon is given for light polarised along c, where the crystal conducts best. With the transitions between bands, the lowest plasmon lies at 11.02 eV, where that polarisation's ε₁ rises through zero and ε₂, with the free electrons' part, is 1.0.", "Up to 8 eV, the mean ε₂ of the transitions between bands has a local peak of 5.4 at 4.2 eV. For light polarised along c, the ε₂ of the transitions between bands is already over 1 at 0.3 eV, the lowest energy that is looked at, so no onset is given. A clear window, in which it stays under 1 just above the plasmon, is looked for only where the plasmon lies under 5 eV.", "At 633 nm, depending on the polarisation, it reflects 82% along a, 77% along b and 76% along c, a contrast of 6 points.", "Between 0.5 and 5 eV, a small sphere of it in water absorbs with its most prominent peak at 3.40 eV, where its cross-section for each volume is 85 μm² per μm³ and ε is −3.2 + 3.7i for the polarisation that absorbs most. By 5 eV that cross-section has risen further, to 109. The sphere's plasmon needs ε₁ near −3.5 and a small ε₂."]}, "run_times": {"this_property": ["r²SCAN single point with independent-particle optics (10 atoms, 300 k-points, 150-point k-mesh for the optics, 141 bands, k·p interpolation between the k-points): 1.8 min on 4 vCPUs (AMD EPYC)."]}}